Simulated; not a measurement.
{"formula": "Ca2CoTiO6", "space_group": "P2_1/c", "property": "band gap and magnetic moments under pressure", "method": {"name": "r²SCAN+U (U = 2.3 eV on Co and 1.4 eV on Ti), from cells of slightly less and more volume with the shape and atoms relaxed, at 0 K", "program": "dft", "known_error": "In our tests of r²SCAN on nine mostly stiff crystals without moments, the gap's dE/d ln V was on average 1.0 eV from the measured one and its dE/dP 7 meV per GPa, though a soft crystal's error per GPa can be many times that, and those tests say nothing of a magnet's slopes."}, "notes": ["The remaining notes are on the crystal's structure and ground state.", "In our tests on oxides, the gap in r²SCAN with a U missed measured ones by 0.5 eV on average, and was about as often too wide as too narrow.", "r²SCAN+U can choose the wrong magnetic order, or give one to a crystal that really has none."], "caution": "Some of these results are doubtful; see the notes after them.", "values": {"gap_slope_with_pressure_meV_per_GPa": null, "gap_slope_with_log_volume_eV": null, "least_direct_gap_slope_with_log_volume_eV": null, "log_moment_slope_with_log_volume": 1.86, "hydrostatic_bulk_modulus_GPa": 191}, "structure": {"cell": {"a": 5.293, "b": 5.324, "c": 9.16, "beta": 125.18}, "sites": [["Ca", "4e", 0.2424, 0.036, 0.7494], ["Co", "2a", 0, 0, 0], ["Ti", "2d", 0.5, 0, 0.5], ["O", "4e", 0.1721, 0.2181, 0.4645], ["O", "4e", 0.2468, 0.7096, 0.4644], ["O", "4e", 0.3132, 0.0124, 0.2449]], "relaxed_in": "r²SCAN+U (U = 2.3 eV on Co and 1.4 eV on Ti)", "starting_structure": "a calculated one from the Alexandria database"}, "ground_state": {"method": "r²SCAN+U", "program": "dft", "energy_above_hull_meV_per_atom": 53, "band_gap_eV": 1.45, "magnetic_order": "antiferromagnetic"}, "notes_on_the_results": {"notes": ["With 2% less and more volume (steps of 0.02 in ln V), and the shape and atoms relaxed, in the same magnetic order, the pressure changes by +4.01 and −3.65 GPa, which is a bulk modulus of 191 GPa. Each 1% of volume changes a by 0.32%, b by 0.36% and c by 0.32%, and the angles too.", "The r²SCAN+U gap changes by −21 meV when squeezed and by −1 meV when stretched. Those make no single slope. The squeezed side alone gives a dE/d ln V of 1.07 eV and the stretched side −0.07, and neither counts as a result.", "The least direct gap changes by −14 meV when squeezed and by −4 meV when stretched. Those make no single slope. The squeezed side alone gives a dE/d ln V of 0.70 eV and the stretched side −0.19, and neither counts as a result.", "The integral of the spin density's size, which is 0.14 μB per atom, changes by −3.36% when squeezed and by +4.07% when stretched, so d ln m/d ln V is 1.86."]}, "run_times": {"this_property": ["r²SCAN+U relaxation in a fixed cell, 9 runs (40 atoms, 96 k-points, spin-polarised): from 1.8 min to 2.5 min (both of those: 3 steps) on 16 vCPUs (AMD EPYC), summing to 20 min.", "r²SCAN+U single point with band energies, 3 runs (40 atoms, 96 k-points, spin-polarised): from 61 s (bands at 34 k-points) to 1.7 min (bands at 57 k-points) on 16 vCPUs (AMD EPYC), summing to 3.8 min.", "Together these used 6.2 vCPU-hours."]}}